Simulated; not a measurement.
{"step": "SiCl3N(CH3)2* → SiCl2N(CH3)2* + Cl*", "face": "CoSi(100)", "about": "Part of a network of reactions for the thermal atomic layer deposition of CoSi on itself. The slab was cut from the crystal at rev-vdW-DF2's lattice (a = 4.419 Å), and is 7.5 Å thick, with its lowest 50% of atoms held and Co and Si outermost. In rev-vdW-DF2 it had the lowest surface energy, by only 1 to 3%, of 29 endings of 6 low-index faces that aren't polar, each in its smallest cell, at chemical potentials midway between those of the film's equilibria with its two neighbouring solids. In rev-vdW-DF2's tests of this slab with Cl, CO and an adatom, a finer k-mesh than the energies' moved an energy of adsorption by up to 0.008 eV (0.5%), a wider cell (where the site was the same) by 0.005 eV (0.3%), and more held layers by 0.01 eV (0.7%), where the percentages are of those energies' mean size. The clean slab has no moment in rev-vdW-DF2, but r²SCAN+rVV10 has a magnetic state that is 20 meV an atom lower, which isn't used.", "method": "Plane-wave PAW DFT in our DFT code. rev-vdW-DF2 made the structures and vibrations, from starts that learned potentials proposed, and r²SCAN+rVV10, optB88-vdW and RPBE are single points on those structures. optB88-vdW is close kin to rev-vdW-DF2, so their agreement shows little, and RPBE has no dispersion, so it binds large fragments too weakly. A star marks what is adsorbed. Each fragment is alone in its cell on a clean face, where a film that grows is crowded and rough. Energies are electronic, with no zero-point energy unless they say so. The slab is Co48Si48, with its lowest 48 atoms held, in a cell of 1.17 nm² by 25 Å, with a dipole correction. Its k-mesh is 2×2 shifted for structures and 3×3 for energies, which are extrapolated from a Gaussian smearing of 0.2 eV. Each energy had a search for lower electronic states. rev-vdW-DF2's also tested for a magnet, and the other methods have spin only where it found one. Wavenumbers are with the slab held still, so by the reduced mass the stretch of a bond to one of its atoms is too low, by up to about half where that atom is much the lighter. Reactants and products are each at their lowest found, and apart, from runs that aren't among those timed here. For a metal complex that any cycle doses, a whole silane, H2, O2, O3 and N2O, that is only among the forms in which it lands from the gas. Free molecules and solids were relaxed in rev-vdW-DF2 too, in cells and meshes of their own, and each method has one cutoff for them and the slab. Atoms count as bonded within 1.22 times the sum of their covalent radii plus 0.1 Å, and hollows of different stacking aren't told apart.", "search": "The learned potential PET-MAD began 18 scans and 40 guesses with the bonds half made, and refined the lowest. Another learned potential climbed from 32 copies of the lowest tops. DFT tried 4 of the lowest paths, and a lower one may exist. Moves between sites and conformers are taken to be faster than the step. One calculator jumped between all these structures, which is the likely cause of any warning on its trajectory's energy.", "known_errors": ["Against 15 barriers of small molecules on Ru, Rh, Ir and NiAl, derived from measurements (three are those of functionals that match molecular beams, one of them RPBE), the mean absolute error was 0.41 eV (46% of the mean size) in rev-vdW-DF2, 0.50 (55%) in r²SCAN+rVV10, 0.35 (39%) in optB88-vdW and 0.16 (18%) in RPBE. On average rev-vdW-DF2 put the 7 from the gas 0.56 eV (77%) too low, the 5 splittings on the surface 0.29 eV (31%) too low and the 3 recombinations 0.28 eV (22%) too high. In rev-vdW-DF2, 29 differences between them of over 0.2 eV (0.87 on average) were 58% off, and 86% had the right sign. So rev-vdW-DF2 missed our pass mark (0.2 eV and 25%, with differences under 50% off and 85% right in sign). RPBE met it. Trends between faces are barely tested. No measured case had a halogen, a precursor or a large ligand, or was on Mo or a silicide.", "A random 162 steps were searched again on PET-MAD alone, about three times as hard and from another seed. In rev-vdW-DF2 its top was over 0.1 eV lower (about 14% of a typical barrier) in 24, and that much higher in 11. Only 10 of the lower ones were converged saddles that lead to the products, and those were at most 0.5 eV lower.", "As a test of the program alone, VASP made r²SCAN+rVV10 single points on the same structures for 1099 steps of smaller fragments without spin. Its barriers differed from our DFT code's by a mean 0.004 eV (0.6% of their mean size), and by at most 0.03."], "outcome": "The top is a saddle that was converged on DFT's forces, with a negative curvature along its mode. DFT relaxations from its two sides gave the structures before and after it. Those could stop at 0.05 eV/Å, so either may be a shelf and no true minimum. It's the highest point of a path of several stages, not all of which DFT followed. ", "top_above_the_reactants_eV": {"rev-vdW-DF2": 0.23, "r²SCAN+rVV10": 0.26, "optB88-vdW": 0.29, "RPBE": 0.51, "range": "0.28 eV, 87% of their mean size (0.06 eV without RPBE)"}, "top_above_the_free_molecule_eV": {"rev-vdW-DF2": -0.78, "r²SCAN+rVV10": -0.91, "optB88-vdW": -0.83, "RPBE": 0.83, "range": "1.74 eV, 208% of their mean size (0.13 eV without RPBE)", "signs": "differ, but only by RPBE's"}, "reaction_energy_eV": {"rev-vdW-DF2": -1.4, "r²SCAN+rVV10": -1.44, "optB88-vdW": -1.3, "RPBE": -1.09, "range": "0.35 eV, 27% of their mean size (0.14 eV without RPBE)", "signs": "agree"}, "rates": {"about": "By transition-state theory, at kT/h over the highest in free energy of the top and the two sides, with no tunnelling, diffusion or count of equivalent paths. Where two fragments meet, a constant is per site, and is to be multiplied by both coverages. The adsorbate's atoms vibrate harmonically on a rigid slab, with imaginary modes and those under 50 cm⁻¹ raised to that, which understates the entropy of what is loosely bound.", "°C": [200, 300, 400], "forward": {"rev-vdW-DF2_zero_point_change_to_the_top_eV": 0.02, "rev-vdW-DF2_prefactor_over_the_top_at_300_°C_per_s": "2.1e+11", "log10_rate_constant_per_s": {"rev-vdW-DF2": [8.7, 9.1, 9.4], "r²SCAN+rVV10": [8.4, 8.9, 9.2], "optB88-vdW": [8.1, 8.6, 9.0], "RPBE": [5.8, 6.7, 7.4], "range": [2.9, 2.4, 2.0], "range_without_RPBE": [0.6, 0.5, 0.4]}}, "backward": {"rev-vdW-DF2_zero_point_change_to_the_top_eV": 0.02, "rev-vdW-DF2_prefactor_over_the_top_at_300_°C_per_s": "2.9e+12", "log10_rate_constant_per_s": {"rev-vdW-DF2": [-5.1, -2.1, 0.1], "r²SCAN+rVV10": [-5.8, -2.6, -0.4], "optB88-vdW": [-4.6, -1.6, 0.5], "RPBE": [-4.7, -1.7, 0.4], "range": [1.2, 1.0, 0.9], "range_without_RPBE": [1.2, 1.0, 0.9]}}, "from_the_gas": {"about": "Of an ideal gas that is trapped at every collision, and then either leaves or takes this step, on 15 sites a nm².", "collisions_per_site_and_s_at_10_Pa": [6000.0, 5500.0, 5100.0], "log10_chance_per_collision": {"rev-vdW-DF2": [0.0, -0.5, -1.2], "r²SCAN+rVV10": [0.0, -0.1, -0.4], "optB88-vdW": [0.0, -0.2, -0.8], "RPBE": [-16.2, -14.5, -13.2], "range": [16.2, 14.4, 12.8], "range_without_RPBE": [0.0, 0.4, 0.8]}}}, "in_rev-vdW-DF2": {"apart": {"SiCl3N(CH3)2*": "Cl to 1 Co", "SiCl2N(CH3)2*": "N to 1 Si; Si to 1 Co and 1 Si; Cl to 1 Co", "Cl*": "Cl to 1 Co and 1 Si"}, "along_the_path": {"before": {"eV_against_the_top_on_the_structures_mesh": -0.2, "parting_Si10–Cl13_Å": 2.03, "bonded": "N to 1 Co"}, "top": {"eV_against_the_top_on_the_structures_mesh": 0.0, "parting_Si10–Cl13_Å": 2.16, "bonded": "N to 1 Co; Cl to 1 Co"}, "after": {"eV_against_the_top_on_the_structures_mesh": -0.51, "parting_Si10–Cl13_Å": 2.78, "bonded": "N to 1 Co; Si to 1 Co; Cl to 1 Co"}}, "at_the_top": {"bonds_to_the_slab_Å": {"N5–Co(s)": [2.09], "Cl13–Co(s)": [2.38]}, "own_bonds_Å": {"C1–N5": 1.49, "N5–C6": 1.49, "N5–Si10": 1.8, "Si10–Cl11": 2.06, "Si10–Cl12": 2.09, "Si10–Cl13": 2.16}, "bader_charge_e": -0.1, "bader_charges_e": {"C1": 0.28, "N5": -1.38, "C6": 0.27, "Si10": 2.69, "Cl11": -0.73, "Cl12": -0.72, "Cl13": -0.69}, "work_function_eV": {"clean": 4.79, "with_it": 4.44}, "d_band_centre_of_the_bonded_atoms_when_clean_eV": -1.05, "largest_move_of_a_slab_atom_Å": 0.3, "wavenumbers_cm-1": "96i 41 53 62 79 124 145 174 186 210 223 251 268 291 314 333 410 449 481 534 637 872 985 1074 1091 1131 1200 1385 1411 1414 1424 1433 1441 2912 2929 2977 3007 3015 3054", "structure_Å": "C1 0.00 0.00 2.76; H2 0.38 0.86 2.19; H3 0.21 0.13 3.83; H4 -1.09 -0.06 2.61; N5 0.68 -1.23 2.26; C6 2.10 -1.17 2.71; H7 2.15 -1.17 3.81; H8 2.53 -0.23 2.32; H9 2.67 -2.01 2.30; Si10 -0.15 -2.76 2.73; Cl11 1.20 -4.30 2.97; Cl12 -0.73 -2.34 4.70; Cl13 -2.03 -3.69 2.21; Co(s) 0.50 -1.52 0.20; Co(s) -2.54 -4.50 0.04"}}, "notes": ["SiCl3N(CH3)2* is taken as it lands from the gas, with no full bond from its Si to the slab. A form with one may be much lower, and may be the one in which it lands on another face.", "In RPBE the reactant lies above the free molecule at this structure, so that method's rates here mean little."], "run_times": ["a search for a fragment's poses with the learned potential PET-MAD (109 atoms): 1,344 s on 16 vCPUs (AMD EPYC).", "a search for a step's saddles with the learned potential PET-MAD (109 atoms): 1,807 s on 16 vCPUs (AMD EPYC).", "rev-vdW-DF2 search for a saddle and its ends in our DFT code, with the learned potential PET-MAD choosing the steps, 2 runs (109 atoms): 692 to 1,417 s each on 16 vCPUs (AMD EPYC).", "rev-vdW-DF2 relaxation of a slab in our DFT code (96 atoms): 26 s on 16 vCPUs (AMD EPYC).", "rev-vdW-DF2 single point on a slab in our DFT code, with a search for lower electronic states, 3 runs (96 to 109 atoms): 18 to 575 s each on 16 vCPUs (AMD EPYC).", "r²SCAN+rVV10 single point on a slab in our DFT code, with a search for lower electronic states, 2 runs (96 to 109 atoms): 173 to 207 s each on 16 vCPUs (AMD EPYC).", "optB88-vdW single point on a slab in our DFT code, with a search for lower electronic states, 2 runs (96 to 109 atoms): 42 to 76 s each on 16 vCPUs (AMD EPYC, Intel Xeon).", "RPBE single point on a slab in our DFT code, with a search for lower electronic states, 2 runs (96 to 109 atoms): 36 to 55 s each on 16 vCPUs (AMD EPYC).", "searches for saddles and their ends with a learned potential, and not DFT (109 atoms): 32 s on one shared H100.", "rev-vdW-DF2 force constants of an adsorbate by finite differences in our DFT code, 3 runs (109 atoms): 475 to 615 s each on 16 vCPUs (AMD EPYC)."]}